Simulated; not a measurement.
{"formula": "TlHfS2Cl", "space_group": "P2_1/m", "property": "Bader charges", "method": {"name": "r²SCAN+rVV10, with Bader's analysis of the density", "program": "our DFT code", "known_error": "In our tests on over 100 crystals, our DFT code's and VASP's mean charges of an element differed by 0.01 e in the median, and by about 0.3 e at most, in perchlorates, where our DFT code's match a calculation with all the electrons."}, "notes": ["Sites are numbered by element in the order of the structure's list, and are given only where an element's atoms differ by 0.05 e or more.", "A Bader charge is not an oxidation state: in a salt it's usually smaller, and in an alloy it also counts how the atoms share the space.", "Our own script averages the atoms' charges, and gives any maximum of the density on a bond between two like atoms of a non-metal or metalloid to those atoms.", "The values leave out spin–orbit coupling.", "The remaining notes are on the crystal's structure and ground state.", "The gap in r²SCAN+rVV10 is typically 20 to 30% too narrow, by our tests."], "structure": {"cell": {"a": 8.332, "b": 3.678, "c": 8.804, "beta": 107.52}, "sites": [["Tl", "2e", 0.1956, 0.25, 0.2634], ["Hf", "2e", 0.683, 0.25, 0.1444], ["S", "2e", 0.127, 0.25, 0.8879], ["S", "2e", 0.5315, 0.25, 0.8425], ["Cl", "2e", 0.7894, 0.25, 0.4337]], "relaxed_in": "r²SCAN+rVV10", "starting_structure": "a calculated one from the Alexandria database"}, "values": {"mean_charges_e": {"Tl": 0.71, "Hf": 2.29, "S": -1.16, "Cl": -0.68}, "charges_of_unlike_sites_e": {"S1": -1.12, "S2": -1.2}, "mean_basin_volumes_Å3": {"Tl": 29.1, "Hf": 12.1, "S": 27.3, "Cl": 30.5}}, "ground_state": {"method": "r²SCAN+rVV10", "program": "our DFT code", "energy_above_hull_meV_per_atom": 7, "magnetic_order": "none"}, "run_times": {"this_property": ["Our DFT code, r²SCAN+rVV10 single point with Bader charges (10 atoms, 150 k-points): 15 s on 16 vCPUs (Intel Xeon)."]}}